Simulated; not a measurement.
{"formula": "MgScInTe3", "space_group": "Cmcm", "property": "band gap under pressure", "method": {"name": "r²SCAN+rVV10, from cells of slightly less and more volume with the shape and atoms relaxed, at 0 K", "program": "dft", "known_error": "In our tests of r²SCAN on nine mostly stiff crystals without moments, the gap's dE/d ln V was on average 1.0 eV from the measured one and its dE/dP 7 meV per GPa, though a soft crystal's error per GPa can be many times that."}, "notes": ["The slopes leave out spin–orbit coupling, which can change them.", "The remaining notes are on the crystal's structure and ground state.", "Without spin–orbit coupling, a narrow gap in r²SCAN+rVV10 of a compound of Sb, Te, Hg or Tl can be too wide as well as too narrow."], "structure": {"cell": {"a": 4.305, "b": 14.837, "c": 11.296}, "sites": [["Mg", "4c", 0, 0.4584, 0.25], ["Sc", "4a", 0, 0, 0], ["In", "4c", 0, 0.7505, 0.25], ["Te", "4c", 0, 0.0749, 0.25], ["Te", "8f", 0, 0.3652, 0.043]], "relaxed_in": "r²SCAN+rVV10", "starting_structure": "a calculated one from the Open Quantum Materials Database"}, "values": {"gap_slope_with_pressure_meV_per_GPa": -107, "gap_slope_with_log_volume_eV": 2.99, "least_direct_gap_slope_with_log_volume_eV": 2.02, "hydrostatic_bulk_modulus_GPa": 28.0}, "ground_state": {"method": "r²SCAN+rVV10", "program": "dft", "energy_above_hull_meV_per_atom": 79, "band_gap_eV": 0.93, "band_gap_with_spin_orbit_eV": 0.85, "magnetic_order": "none"}, "notes_on_the_results": {"notes": ["With 2% less and more volume (steps of 0.02 in ln V), and the shape and atoms relaxed, the pressure changes by +0.59 and −0.53 GPa, which is a bulk modulus of 28.0 GPa. Each 1% of volume changes a by 0.19%, b by 0.53% and c by 0.28%.", "The r²SCAN+rVV10 gap changes by −60 meV when squeezed and by +60 meV when stretched, so dE/d ln V is 2.99 eV and dE/dP is −106.7 meV per GPa.", "The least direct gap changes by −37 meV when squeezed and by +44 meV when stretched, so its dE/d ln V is 2.02 eV and its dE/dP is −72.4 meV per GPa."]}, "run_times": {"this_property": ["r²SCAN+rVV10 relaxation in a fixed cell, 6 runs (12 atoms, 120 k-points): from 10 s (1 step) to 20 s (4 steps) on 16 vCPUs (AMD EPYC), summing to 88 s.", "r²SCAN+rVV10 single point with band energies, 3 runs (12 atoms, bands at 58 k-points): from 10 s (24 k-points) to 12 s (80 k-points) on 16 vCPUs (AMD EPYC), summing to 32 s.", "Together these used 32 vCPU-minutes."]}}